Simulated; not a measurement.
{"formula": "SrAs2O6", "space_group": "P-31m", "property": "point defect", "of": {"defect": "N on O's site"}, "method": {"name": "HSE06 supercell at one k-point, with the atoms held where r²SCAN left them after a search in PBEsol, and corrected for its size", "program": "VASP 6.6.1, with our DFT code for the band gap and the permittivities, and pydefect 0.10.1 for the correction"}, "notes": ["Charges from +1 to −1 were calculated, in a supercell of 72 atoms whose images lie 9.7 Å apart. There, at one mean-value k-point, away from Γ, VASP relaxed ten defect structures with PBEsol, and then, with r²SCAN, the best at each charge that the defect held. A relaxation stops, often at its first step in the second functional, once it is predicted to gain under 4 meV more in the first or 8 meV in the second, and that gain is counted. One that runs out of steps may have up to 50 meV left. The size correction (after Kumagai and Oba) uses a static permittivity of 6.9 to 11.0 by axis.", "Each charge's spin was chosen at a k-point that splits degenerate levels, and in PBEsol unless another came close there, so a higher one may be the true one. Only the nearest neighbours are listed, so longer bonds may be left out.", "The remaining notes are on the crystal's structure and ground state.", "The gap in r²SCAN is typically 20 to 30% too narrow, by our tests."], "caution": "Some of these results are doubtful; see the notes after them.", "values": {"host_band_gap_eV": 5.59, "stable_charges": [1, 0, -1], "transition_levels": [{"charges": "+1/0", "above_valence_band_eV": 1.29, "below_conduction_band_eV": 4.3}, {"charges": "0/-1", "above_valence_band_eV": 3.09, "below_conduction_band_eV": 2.5}]}, "structure": {"cell": {"a": 4.871, "c": 5.461}, "sites": [["Sr", "1a", 0, 0, 0], ["As", "2d", "1/3", "2/3", 0.5], ["O", "6k", 0.3829, 0, 0.31]], "relaxed_in": "r²SCAN", "starting_structure": "a calculated one from the Materials Project"}, "ground_state": {"method": "r²SCAN", "program": "our DFT code", "energy_above_hull_meV_per_atom": 0, "magnetic_order": "none"}, "notes_on_the_results": {"notes": ["VASP then ran HSE06 on three of the defect's structures and on the perfect cell, with the atoms held. Those are the states that were stable in r²SCAN or might become so, and the hybrid hasn't tested any other charge. The valence-band top is the perfect cell's highest level, moved by r²SCAN's step from its k-point to the true top, and the gap of 5.6 eV is HSE06's by our DFT code.", "As the Fermi level rises through the gap, the defect's charge goes from +1 to 0, then −1. (+1/0) lies 1.29 eV above the valence-band top and 4.30 eV below the conduction-band bottom. (0/−1) lies 3.09 eV above the valence-band top and 2.50 eV below the conduction-band bottom.", "Counting from the valence-band top, the study from r²SCAN's energies, in the same gap, has (+1/0) at 1.29 eV; (0/−1) at 3.12 eV.", "At a charge of −1, it has 2 As at 1.80 Å and 1 Sr at 2.47 Å, where O had 2 As at 1.84 Å and 1 Sr at 2.52 Å. At a charge of 0, with one unpaired electron and 81% of the atoms' spin on one N, it has 2 As at 1.88 Å and 1 Sr at 2.58 Å, where O had 2 As at 1.84 Å and 1 Sr at 2.52 Å. At a charge of +1, with two unpaired electrons and 70% of the atoms' spin on one N, it has 2 As at 1.93 Å, 1 O at 2.21 Å and 1 Sr at 2.75 Å, where O had 2 As at 1.84 Å, 1 O at 2.37 Å and 1 Sr at 2.52 Å.", "HSE06 often makes so wide a gap too narrow, by a few tenths of an eV or, in the widest, by over 2 eV, so levels may lie further from one edge or both than is given, and one just inside the true gap may be missed.", "Another form of this crystal is 1 meV per atom lower, so this one may be unstable to a distortion that this supercell can't hold."], "on_the_method": {"known_error": "Only two deep acceptors' levels were checked, which were 0.06 and 0.13 eV deeper than measured."}}, "run_times": {"this_property": ["Our DFT code, r²SCAN single point (9 atoms, 96 k-points): 3 s on 4 vCPUs (AMD EPYC 9R45).", "Our DFT code, HSE06 single point with band energies (9 atoms, 4×4×4 k-mesh, bands at 5 k-points): 32 s on 16 vCPUs (Intel Xeon).", "Our DFT code, r²SCAN single point with band energies (9 atoms, 6×6×6 k-mesh, bands at 4 k-points): 6 s on 4 vCPUs (Intel Xeon).", "Our DFT code, r²SCAN DFPT Γ-point phonons, permittivity and Born charges with their ground state (9 atoms, 96 k-points, further k-points of its own for the field's response): 12 s on 16 vCPUs (AMD EPYC).", "pydefect, finite-size charge corrections, 11 runs: 2 to 4 s each on 4 vCPUs, summing to 27 s.", "Its runs, timed or not, include those on the perfect crystal, and the semilocal search for the defect's structures."]}}